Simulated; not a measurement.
{"formula": "KGdAuSe3", "space_group": "Cmcm", "property": "Mössbauer parameters", "of": {"nucleus": "197Au"}, "method": {"name": "r²SCAN+rVV10", "program": "dft", "known_error": "Those of linear gold(I) were 11 to 38% too small, and those of square-planar gold(III) up to 1.9 mm/s off, most of all where the measured one is near zero. These runs use the DFT code's usual PAW data, as the ground state did."}, "notes": ["The hyperfine field rests on the calculated magnetic order, leaves out its orbital and dipolar parts, which can be as large, and isn't given as a value. It has hardly been tested at this nucleus, and may be several times off.", "Spin–orbit coupling is left out, which can move the gradients at and beside Gd and Au. In our tests it moved some heavy elements' by next to nothing, and Bi's in Bi₂Se₃ by over half.", "The gradients are those of the magnetic state, whose order, uneven filling of the orbitals or slight distortion can give a site a gradient or an asymmetry that the structure's symmetry forbids."], "caution": "The crystal's structure or ground state is in some doubt; see the notes after the results.", "structure": {"cell": {"a": 4.094, "b": 14.841, "c": 10.622}, "sites": [["K", "4c", 0, 0.2454, 0.25], ["Gd", "4a", 0, 0, 0], ["Au", "4c", 0, 0.5304, 0.25], ["Se", "4c", 0, 0.9199, 0.25], ["Se", "8f", 0, 0.3673, 0.5557]], "relaxed_in": "r²SCAN+rVV10", "starting_structure": "a guess, made by putting other elements into a structure that a learned potential had relaxed, and scaling its cell"}, "values": {"sites": {"Au": {"isomer_shift_mm_per_s": null, "quadrupole_splitting_mm_per_s": -0.83, "Vzz_1e21_V_per_m2": -7.76, "asymmetry": 0.25, "Vzz_axis": "along c", "contact_hyperfine_field_T": null}}}, "ground_state": {"method": "r²SCAN+rVV10", "program": "dft", "energy_above_hull_meV_per_atom": 124, "magnetic_order": "ferromagnetic", "kind_of_order_is_decided_in_this_method": false}, "notes_on_the_results": {"notes": ["The parameters are for atoms at rest. Velocities are for the γ ray of 77.3 keV. The splitting has the sign of eQVzz, for the ground level's tabulated quadrupole moment Q of +547 mb (Stone, IAEA, INDC(NDS)-0833, 2021).", "At Au the isomer shift comes out as −0.03 mm/s.", "At Au the calculation gives a contact hyperfine field of +14.5 T, counted as positive along the crystal's net spin moment.", "By Löwdin's projections in the DFT code, Au's d orbitals hold 9.61 electrons, and dxy + dx²−y² − (dxz + dyz)/2 − dz² is 0.00, with z along the axis of Vzz. These counts move charge from anions to cations, so they compare only between sites with like neighbours, and to about 0.03 electron. A positive imbalance makes Vzz more positive, but uneven p orbitals, which aren't counted, often outweigh it.", "The isomer shift is against a source in Pt, from the density at the nucleus by a straight line that is fitted to the measured shifts of 12 sites. It misses those by nearly a fifth of their range, so the shift isn't given as a value.", "The remaining notes are on the crystal's structure and ground state.", "The magnetic order is undecided, since the lowest states are too close to rank with confidence.", "r²SCAN+rVV10 can choose the wrong magnetic order in a metal."]}, "run_times": {"this_property": ["r²SCAN+rVV10 single point with electric field gradients (12 atoms, 648 k-points, spin-polarised): 7.3 min on 16 vCPUs (Intel Xeon).", "r²SCAN+rVV10 single point with electric field gradients on a coarser k-mesh as a check (12 atoms, 288 k-points, spin-polarised): 95 s on 16 vCPUs (Intel Xeon).", "r²SCAN+rVV10 single point (12 atoms, 320 k-points, spin-polarised): 2.2 min on 16 vCPUs (Intel Xeon).", "Together these used 3.0 vCPU-hours."]}}